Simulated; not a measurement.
{"formula": "MoO2(OH)2·H2O", "space_group": "Pc", "property": "spin–orbit splittings at the band edges", "method": {"name": "r²SCAN with spin–orbit coupling", "program": "dft", "known_error": "In our tests on 11 semiconductors with no atom heavier than tellurium, r²SCAN's split-off energies were typically 5% under the measured ones (in Carrier and Wei, arXiv:cond-mat/0403409), while its gaps are usually too narrow, and its spin splittings have had only one test against measurement (Sakano et al., arXiv:1205.3005)."}, "notes": ["The bands, and so the gap, were made self-consistent with spin–orbit coupling, with no atom moved.", "Coordinates of k are in the reciprocal axes of the conventional cell.", "The remaining notes are on the crystal's structure and ground state.", "The gap in r²SCAN+rVV10 is typically 20 to 30% too narrow, by our tests."], "caution": "The crystal's structure or ground state is in some doubt; see the notes after the results.", "values": {"r²SCAN_gap_without_the_coupling_eV": 2.94, "r²SCAN_gap_with_the_coupling_eV": 2.92, "valence_top_at": "near k = (0.42, 0.5, −0.08)", "conduction_bottom_at": "near k = (0, 0.08, 0)", "valence_spin_splitting_meV": 2, "valence_spin_splitting_coefficient_α_eV_Å": "under 0.05", "conduction_spin_splitting_meV": 53, "conduction_spin_splitting_coefficient_α_eV_Å": 0.23}, "structure": {"cell": {"a": 6.501, "b": 3.972, "c": 7.843, "beta": 103.36}, "sites": [["Mo", "2a", 0, 0.0473, 0], ["O", "2a", 0.0082, 0.479, 0.026], ["O", "2a", 0.2876, 0.037, 0.5986], ["O", "2a", 0.548, 0.4636, 0.1917], ["O", "2a", 0.7117, 0.079, 0.4832], ["O", "2a", 0.9881, 0.005, 0.7777], ["H", "2a", 0.3838, 0.1658, 0.1232], ["H", "2a", 0.4473, 0.3593, 0.7043], ["H", "2a", 0.6128, 0.3681, 0.307], ["H", "2a", 0.6777, 0.2232, 0.5746]], "relaxed_in": "r²SCAN+rVV10", "starting_structure": "a calculated one from the Alexandria database"}, "ground_state": {"method": "r²SCAN+rVV10", "program": "dft", "energy_above_hull_meV_per_atom": 50, "magnetic_order": "none"}, "notes_on_the_results": {"notes": ["Without the coupling, the valence edge at the zone-boundary point k = (0.5, 0.5, 0) has three levels within 119 meV. With it, the second pair of levels there lies 62 meV lower than the first, and the third 121 meV lower. The closest fit to one threefold level has a split-off energy of 18 meV. That doesn't count as a value, since unrelated levels can fit so small an energy by chance.", "Without the coupling, the conduction edge isn't a threefold level that lies clear of the other bands, so it gets no split-off energy.", "Spins at the valence edge: the band's two branches lie 2.1 meV apart. The edge lies 0.119 Å⁻¹ from the zone-boundary point k = (0.5, 0.5, 0), where time reversal makes them meet, and under 1 meV higher than the band there. Near that point they have no splitting that is linear in k, or one with a coefficient under 0.05 eV Å. The fit gives about 0.013, which is too small to be resolved here.", "Spins at the conduction edge: the band's two branches lie 53 meV apart. The edge lies 0.132 Å⁻¹ from Γ, where time reversal makes them meet, and 22 meV lower than the band there. Near Γ they part by 2αk, with a linear coefficient α of 0.23 eV Å along [0 1 0] and next to nothing across it. The spins keep mostly to one axis, along [3 0 1]. Their component along it makes up 100% of their squared length, with each direction of k weighted by its splitting squared. Rashba's pattern makes up 50% of the spins' squared length, with the same weights.", "The remaining notes are on the crystal's structure and ground state.", "The crystal lies 50 meV per atom above another structure of this formula, one from the Materials Project in space group P2_1/c."]}, "run_times": {"this_property": ["r²SCAN single point (20 atoms, 48 k-points): 8 s on 4 vCPUs (Intel Xeon).", "r²SCAN single point (20 atoms, 200 k-points): 14 s on 16 vCPUs (Intel Xeon).", "r²SCAN single point with band energies (20 atoms, 48 k-points, bands at 121 k-points): 9 s on 16 vCPUs (Intel Xeon).", "r²SCAN single point with band energies (20 atoms, 48 k-points, bands at 36 k-points): 24 s on 4 vCPUs (Intel Xeon).", "r²SCAN+SOC single point with band energies (20 atoms, 48 k-points, with a search for the band edges over many further k-points): 29 s on 16 vCPUs (Intel Xeon).", "Together these used 16 vCPU-minutes."]}}